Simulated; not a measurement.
{"step": "ZrCpCl2* → ZrCpCl* + Cl*", "abbreviations": {"Cp": "cyclopentadienyl, C5H5"}, "face": "ZrSi₂(021)", "about": "Part of a network of reactions for the thermal atomic layer deposition of ZrSi2 on itself. The slab was cut from the crystal at rev-vdW-DF2's lattice (a = 3.698, b = 14.789, c = 3.674 Å), and is 8.9 Å thick, with its lowest 56% of atoms held and Si outermost. In rev-vdW-DF2 it had the lowest surface energy, by only 2.8%, of 36 endings of 9 low-index faces that aren't polar, each in its smallest cell, at chemical potentials midway between those of the film's equilibria with its two neighbouring solids. In rev-vdW-DF2's tests of this slab with Cl, CO and an adatom, a finer k-mesh than the energies' moved an energy of adsorption by up to 0.02 eV (1.3%), a wider cell (where the site was the same) by 0.03 eV (2.3%), and more held layers by 0.10 eV (7.1%), where the percentages are of those energies' mean size. By rev-vdW-DF2's static energies this ending would take up more Si even at the film's Si-poor limit, so a lone fragment here binds to a face that would probably be partly covered.", "method": "Plane-wave PAW DFT in our DFT code. rev-vdW-DF2 made the structures and vibrations, from starts that learned potentials proposed, and r²SCAN+rVV10, optB88-vdW and RPBE are single points on those structures. optB88-vdW is close kin to rev-vdW-DF2, so their agreement shows little, and RPBE has no dispersion, so it binds large fragments too weakly. A star marks what is adsorbed. Each fragment is alone in its cell on a clean face, where a film that grows is crowded and rough. Energies are electronic, with no zero-point energy unless they say so. The slab is Zr18Si36, with its lowest 30 atoms held, in a cell of 0.92 nm² by 27.5 Å, with a dipole correction. Its k-mesh is 2×2 shifted for structures and 3×3 for energies, which are extrapolated from a Gaussian smearing of 0.2 eV. Each energy had a search for lower electronic states. rev-vdW-DF2's also tested for a magnet, and the other methods have spin only where it found one. Wavenumbers are with the slab held still, so by the reduced mass the stretch of a bond to one of its atoms is too low, by up to about half where that atom is much the lighter. Reactants and products are each at their lowest found, and apart, from runs that aren't among those timed here. Atoms count as bonded within 1.22 times the sum of their covalent radii plus 0.1 Å, and hollows of different stacking aren't told apart.", "search": "The learned potential PET-MAD began 18 scans and 40 guesses with the bonds half made, and refined the lowest, which it also tried at 24 other places. Another learned potential climbed from 32 copies of the lowest tops. DFT tried 3 of the lowest paths, and a lower one may exist. Moves between sites and conformers are taken to be faster than the step. One calculator jumped between all these structures, which is the likely cause of any warning on its trajectory's energy.", "known_errors": ["Against 15 barriers of small molecules on Ru, Rh, Ir and NiAl, derived from measurements (three are those of functionals that match molecular beams, one of them RPBE), the mean absolute error was 0.41 eV (46% of the mean size) in rev-vdW-DF2, 0.50 (55%) in r²SCAN+rVV10, 0.35 (39%) in optB88-vdW and 0.16 (18%) in RPBE. On average rev-vdW-DF2 put the 7 from the gas 0.56 eV (77%) too low, the 5 splittings on the surface 0.29 eV (31%) too low and the 3 recombinations 0.28 eV (22%) too high. In rev-vdW-DF2, 29 differences between them of over 0.2 eV (0.87 on average) were 58% off, and 86% had the right sign. So rev-vdW-DF2 missed our pass mark (0.2 eV and 25%, with differences under 50% off and 85% right in sign). RPBE met it. Trends between faces are barely tested. No measured case had a halogen, a precursor or a large ligand, or was on Mo or a silicide.", "In all 26 whole reactions that were checked against tabulated enthalpies (of metal halides, carbonyls and RuO₄), all four methods put the way from the gaseous precursor to the film too far uphill, by a mean 1.6 to 1.9 eV a molecule (47% to 57% of the mean size). Their spread doesn't show this error, and how it's shared among the steps is unknown.", "A random 162 steps were searched again on PET-MAD alone, about three times as hard and from another seed. In rev-vdW-DF2 its top was over 0.1 eV lower (about 14% of a typical barrier) in 24, and that much higher in 11. Only 10 of the lower ones were converged saddles that lead to the products, and those were at most 0.5 eV lower.", "As a test of the program alone, VASP made r²SCAN+rVV10 single points on the same structures for 1099 steps of smaller fragments without spin. Its barriers differed from our DFT code's by a mean 0.004 eV (0.6% of their mean size), and by at most 0.03."], "outcome": "The top is a saddle that was converged on DFT's forces, with a negative curvature along its mode. DFT relaxations from its two sides gave the structures before and after it. Those could stop at 0.05 eV/Å, so either may be a shelf and no true minimum.", "top_above_the_reactants_eV": {"rev-vdW-DF2": 0.78, "r²SCAN+rVV10": 0.9, "optB88-vdW": 0.81, "RPBE": 0.8, "range": "0.12 eV, 15% of their mean size (0.12 eV without RPBE)"}, "reaction_energy_eV": {"rev-vdW-DF2": 0.08, "r²SCAN+rVV10": 0.02, "optB88-vdW": 0.16, "RPBE": 0.0, "range": "0.16 eV, of values near zero (0.14 eV without RPBE)", "signs": "too near zero to tell"}, "rates": {"about": "By transition-state theory, at kT/h over the highest in free energy of the top and the two sides, with no tunnelling, diffusion or count of equivalent paths. Where two fragments meet, a constant is per site, and is to be multiplied by both coverages. The adsorbate's atoms vibrate harmonically on a rigid slab, with imaginary modes and those under 50 cm⁻¹ raised to that, which understates the entropy of what is loosely bound.", "°C": [200, 300, 400], "forward": {"rev-vdW-DF2_zero_point_change_to_the_top_eV": -0.02, "rev-vdW-DF2_prefactor_over_the_top_at_300_°C_per_s": "5.0e+12", "log10_rate_constant_per_s": {"rev-vdW-DF2": [4.5, 6.0, 7.0], "r²SCAN+rVV10": [3.3, 4.9, 6.1], "optB88-vdW": [4.2, 5.7, 6.8], "RPBE": [4.4, 5.8, 6.9], "range": [1.2, 1.1, 0.9], "range_without_RPBE": [1.2, 1.1, 0.9]}}, "backward": {"rev-vdW-DF2_zero_point_change_to_the_top_eV": -0.01, "rev-vdW-DF2_prefactor_over_the_top_at_300_°C_per_s": "4.3e+12", "log10_rate_constant_per_s": {"rev-vdW-DF2": [5.3, 6.6, 7.5], "r²SCAN+rVV10": [3.4, 5.0, 6.2], "optB88-vdW": [5.8, 7.0, 7.9], "RPBE": [4.2, 5.7, 6.8], "range": [2.4, 2.0, 1.7], "range_without_RPBE": [2.4, 2.0, 1.7]}}}, "in_rev-vdW-DF2": {"apart": {"ZrCpCl2*": "Zr to 3 Si and 3 Zr; Cl to 1 Zr (×2)", "ZrCpCl*": "Zr to 3 Si and 3 Zr; Cl to 1 Zr", "Cl*": "Cl to 1 Si and 1 Zr"}, "along_the_path": {"before": {"eV_against_the_top_on_the_structures_mesh": -0.78, "parting_Zr1–Cl13_Å": 2.56, "bonded": "Zr to 3 Si and 3 Zr; Cl to 1 Zr (×2)"}, "top": {"eV_against_the_top_on_the_structures_mesh": 0.0, "parting_Zr1–Cl13_Å": 3.54, "bonded": "Zr to 3 Si and 3 Zr; Cl to 1 Zr (×2)"}, "after": {"eV_against_the_top_on_the_structures_mesh": -0.36, "parting_Zr1–Cl13_Å": 4.31, "bonded": "Zr to 3 Si and 3 Zr; Cl to 1 Zr; Cl to 1 Si and 2 Zr"}}, "at_the_top": {"bonds_to_the_slab_Å": {"Zr1–Si(s)": [2.63, 2.71, 3.12], "Zr1–Zr(s)": [3.43, 3.54, 3.73], "Cl12–Zr(s)": [2.71], "Cl13–Zr(s)": [2.6]}, "own_bonds_Å": {"Zr1–C2": 2.5, "Zr1–C4": 2.5, "C2–C4": 1.42, "Zr1–C6": 2.5, "C4–C6": 1.42, "Zr1–C8": 2.51, "C6–C8": 1.42, "Zr1–C10": 2.51, "C2–C10": 1.42, "C8–C10": 1.42, "Zr1–Cl12": 2.52}, "bader_charge_e": -0.14, "bader_charges_e": {"Zr1": 1.65, "C2": -0.15, "C4": -0.13, "C6": -0.15, "C8": -0.16, "C10": -0.15, "Cl12": -0.69, "Cl13": -0.67}, "work_function_eV": {"clean": 4.95, "with_it": 4.38}, "d_band_centre_of_the_bonded_atoms_when_clean_eV": 1.3, "largest_move_of_a_slab_atom_Å": 0.31, "wavenumbers_cm-1": "103i 55 59 71 82 89 100 134 148 199 204 262 287 308 320 593 598 790 795 804 826 829 881 891 1001 1003 1046 1051 1118 1244 1352 1357 1419 1422 3123 3133 3138 3145 3159", "structure_Å": "Zr1 0.00 0.00 1.20; C2 -0.32 -0.99 3.47; H3 -1.34 -1.09 3.83; C4 0.52 0.14 3.64; H5 0.26 1.05 4.16; C6 1.75 -0.12 2.98; H7 2.60 0.55 2.91; C8 1.67 -1.43 2.42; H9 2.47 -1.93 1.88; C10 0.39 -1.96 2.71; H11 0.03 -2.95 2.43; Cl12 -0.65 2.37 1.74; Cl13 -3.19 -1.52 1.33; Si(s) -0.09 0.01 -1.92; Zr(s) 2.20 -1.58 -1.36; Zr(s) -2.73 -0.47 -1.01; Zr(s) -0.68 2.59 -0.96; Si(s) -0.43 -2.06 -0.50; Si(s) 1.77 1.06 -0.43"}}, "run_times": ["a search for a fragment's poses with the learned potential PET-MAD (67 atoms): 373 s on 16 vCPUs (Intel Xeon).", "a search for a step's saddles with the learned potential PET-MAD (67 atoms): 685 s on 16 vCPUs (Intel Xeon).", "rev-vdW-DF2 search for a saddle and its ends in our DFT code, with the learned potential PET-MAD choosing the steps, 2 runs (67 atoms): 571 to 820 s each on 16 vCPUs (AMD EPYC, Intel Xeon).", "rev-vdW-DF2 relaxation of a slab in our DFT code (54 atoms): 18 s on 16 vCPUs (AMD EPYC).", "rev-vdW-DF2 single point on a slab in our DFT code, with a search for lower electronic states, 3 runs (54 to 67 atoms): 10 to 419 s each on 16 vCPUs (AMD EPYC, Intel Xeon).", "r²SCAN+rVV10 single point on a slab in our DFT code, with a search for lower electronic states, 2 runs (54 to 67 atoms): 136 to 227 s each on 16 vCPUs (Intel Xeon).", "optB88-vdW single point on a slab in our DFT code, with a search for lower electronic states, 2 runs (54 to 67 atoms): 38 to 75 s each on 16 vCPUs (AMD EPYC, Intel Xeon).", "RPBE single point on a slab in our DFT code, with a search for lower electronic states, 2 runs (54 to 67 atoms): 41 to 42 s each on 16 vCPUs (Intel Xeon).", "searches for saddles and their ends with a learned potential, and not DFT (67 atoms): 25 s on one shared H100.", "rev-vdW-DF2 force constants of an adsorbate by finite differences in our DFT code, 3 runs (67 atoms): 225 to 1,443 s each on 16 vCPUs (AMD EPYC, Intel Xeon)."]}